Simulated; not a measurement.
{"material": "amorphous C₅₃H₄₀Si₇ at 1.927 g/cm³", "nominal_atomic_percent": {"C": 53.0, "H": 40.0, "Si": 7.0}, "how_its_cells_were_made": "Learned potentials (NEPs) cooled 6 melts of about 140 atoms (starting temperature 3900 to 4000 K) at 8.7 to 35 K/ps, at the stated density. Of several coolings of each, the amorphous one of lowest energy was annealed by the learned potential PET-MAD. The amorphous ones were 6 from NEP89. VASP, in r²SCAN+rVV10 without spin, then relaxed each glass's atoms at 0 K. Springs hindered gas molecules from forming while it was hot. The density is an input. So fast a quench leaves far more dangling bonds than a real film has, and the composition may really crystallise or unmix.", "remarks": ["Some of these results are doubtful; see the notes after them."], "cell": "Number 5 of 6. One cell's values scatter about the glass's.", "atoms_in_the_cell": {"C": 75, "H": 56, "Si": 10}, "structure": {"method": "A learned potential's quench, last relaxed in r²SCAN+rVV10 by our DFT code.", "cubic_cell_side_angstrom": 10.218, "positions_angstrom": {"C": [[4.32, 6.81, 5.97], [2.59, 8.32, 7.1], [0.8, 0.24, 0.48], [10.03, 9.95, 9.9], [8.02, 8.91, 6.14], [5.23, 4.76, 7.11], [2.41, 4.87, 0.68], [6.5, 9.89, 3.63], [6.28, 5.39, 2.33], [1.43, 2.13, 8.18], [2.93, 7.43, 5.98], [5.11, 1.11, 2.37], [9.92, 8.82, 3.78], [9.36, 8.52, 6.73], [5.17, 9.85, 2.88], [7.45, 6.22, 7.73], [2.0, 7.05, 4.98], [4.15, 1.34, 1.27], [7.2, 5.24, 1.15], [9.21, 8.57, 1.5], [7.35, 0.53, 2.72], [9.17, 3.15, 10.12], [7.8, 3.2, 4.93], [1.74, 3.48, 2.83], [1.96, 1.03, 0.18], [2.2, 4.73, 2.2], [7.45, 7.23, 10.05], [2.18, 0.15, 2.33], [2.34, 1.79, 9.31], [4.54, 7.81, 8.56], [8.09, 6.49, 0.98], [4.85, 6.23, 4.69], [5.78, 2.81, 0.16], [3.56, 7.8, 3.09], [3.93, 0.85, 6.61], [3.98, 9.21, 3.63], [5.99, 4.45, 5.95], [3.6, 2.36, 6.88], [5.69, 0.04, 8.41], [9.22, 8.91, 0.14], [5.24, 6.3, 2.3], [4.7, 6.92, 1.19], [6.58, 1.28, 1.93], [6.71, 5.03, 9.91], [3.83, 8.87, 7.76], [7.05, 6.1, 9.16], [6.75, 0.98, 7.9], [2.86, 0.85, 1.3], [3.88, 6.43, 8.4], [7.57, 3.83, 3.73], [4.89, 2.2, 3.44], [2.1, 2.71, 6.93], [8.33, 7.47, 2.09], [4.58, 6.77, 3.46], [8.4, 8.17, 9.4], [10.13, 9.17, 2.36], [3.66, 2.29, 9.31], [6.57, 4.81, 3.58], [7.0, 3.5, 6.02], [1.37, 2.28, 5.62], [3.57, 7.74, 1.52], [5.18, 3.83, 8.27], [6.92, 2.23, 0.88], [0.37, 1.14, 5.68], [2.76, 10.1, 3.66], [4.39, 10.09, 7.64], [0.93, 9.97, 1.83], [4.54, 2.14, 0.2], [4.33, 5.82, 7.1], [5.79, 5.17, 4.74], [2.27, 7.22, 3.66], [5.93, 3.9, 9.49], [8.13, 2.51, 0.38], [0.27, 3.11, 2.79], [4.2, 2.86, 8.15]], "H": [[7.74, 0.66, 8.23], [5.58, 7.74, 8.28], [6.78, 6.79, 7.08], [1.82, 9.05, 6.87], [4.71, 0.87, 5.84], [4.14, 5.75, 9.2], [10.21, 2.09, 2.55], [4.29, 9.06, 4.67], [3.47, 8.73, 1.06], [5.37, 9.28, 1.97], [8.43, 0.55, 2.72], [9.88, 3.84, 2.28], [2.17, 1.91, 4.98], [6.9, 8.9, 3.82], [0.95, 1.18, 7.89], [2.04, 9.65, 4.33], [0.54, 9.0, 4.41], [3.06, 0.42, 6.12], [10.21, 0.95, 4.67], [8.06, 9.88, 5.65], [9.73, 1.33, 6.32], [7.37, 7.86, 2.42], [6.76, 1.02, 6.81], [10.08, 8.28, 5.96], [7.87, 8.9, 8.77], [6.58, 7.79, 0.21], [3.07, 0.81, 4.12], [5.03, 7.62, 6.23], [6.36, 0.14, 4.61], [7.85, 4.41, 1.39], [5.02, 3.16, 2.95], [7.63, 5.26, 7.27], [8.13, 3.5, 2.87], [6.15, 9.27, 8.46], [9.15, 2.83, 7.43], [5.48, 0.25, 9.46], [9.78, 9.35, 7.31], [9.47, 4.02, 0.48], [1.61, 4.36, 0.14], [9.07, 6.14, 0.62], [4.04, 2.9, 6.03], [4.54, 8.14, 9.59], [5.02, 6.65, 0.21], [3.36, 4.46, 0.34], [9.07, 9.38, 4.16], [8.56, 2.45, 5.0], [7.22, 8.96, 6.88], [3.89, 2.22, 3.85], [3.14, 5.01, 2.68], [9.91, 0.07, 8.88], [7.19, 3.04, 6.97], [5.61, 2.14, 4.25], [7.71, 8.15, 5.41], [6.6, 1.98, 8.28], [2.4, 2.63, 2.73], [0.84, 0.22, 6.02]], "Si": [[9.42, 7.0, 3.61], [9.06, 7.16, 7.94], [0.41, 5.46, 7.77], [2.08, 6.97, 8.46], [10.1, 3.21, 8.5], [1.13, 6.31, 2.54], [2.37, 4.64, 6.53], [0.43, 5.78, 5.31], [2.09, 6.77, 0.55], [0.85, 3.68, 4.47]]}}, "density": {"method": "It's an input.", "g_per_cm3": 1.93}, "pressure": {"method": "The static pressure at that density, in r²SCAN+rVV10 by our DFT code.", "known_error": "It was within 1.5 GPa of VASP's in 19 films. It depends on the quench, and isn't a prediction of a deposited film's stress.", "gpa": 5.9}, "thermal_conductivity": {"method": "Calculated by the harmonic theory of Allen and Feldman, in r²SCAN+rVV10 without spin, by our plane-wave PAW DFT code. That relaxed the cell's atoms again at its volume, to 0.003 eV/Å, and found its force constants by perturbation theory, at 500 eV and the k-point (¼, ¼, ¼). They were interpolated to 4×4×4 wavevectors. The long-ranged forces of the Born charges are left out in this cell, where the filled and empty levels at that k-point, which may be a defect's, lie within 0.5 eV, and the levels there are smeared by 0.05 eV. A mode's diffusivity sums its couplings to the others by the heat flux, and we gave that sum's delta function a Gaussian's standard deviation of 2.3 meV, which is four spacings of the lower half of the modes. The modes have Bose–Einstein statistics, and the structure is frozen at every temperature. Anharmonicity, the long free paths of sound waves, any electrons' heat and a film's interfaces are left out.", "known_error": "It failed its check, and can read far too low. For 17 films of silicon nitride, silicon and carbon at room temperature, it gave a median 0.7 of the measured value, and 0.4 to 1.0 for eight in ten. It told them apart no better than one constant does. Hydrogenated silicon came out at a third of the measured value, and a bulk diamond-like carbon at under a tenth. Three carbon films read 0.8 to 1.5 at room temperature, and 0.4 to 0.9 at 100 K.", "at_300_k_w_per_m_k": 0.841, "along_x_y_and_z_at_300_k_w_per_m_k": [0.815, 0.8, 0.909], "by_temperature_w_per_m_k": {"100 K": 0.339, "150 K": 0.507, "200 K": 0.642, "250 K": 0.752, "300 K": 0.841, "400 K": 0.974, "500 K": 1.06, "600 K": 1.12}}, "notes_on_the_results": {"remarks": ["The cells together hold free molecules, which a real film might lose: 2 C2H6, 2 CH4."]}, "run_times": ["r²SCAN+rVV10 relaxation, perturbation theory and Allen–Feldman sums in our DFT code (141 atoms): 840 s on 16 vCPUs (AMD EPYC)."]}